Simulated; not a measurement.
{"formula": "Mn2Pt9Cu", "space_group": "P4/mmm", "property": "electric field gradients and quadrupole couplings", "method": {"name": "r²SCAN", "program": "dft", "known_error": "These runs use the DFT code's usual PAW data, as the ground state did."}, "notes": ["The gradients are for atoms at rest. Vzz is the tensor's principal value of largest size. A coupling is the size of eQVzz/h, for the isotope's tabulated quadrupole moment Q (Stone, IAEA, INDC(NDS)-0833, 2021). A site's number counts its element's sites in the structure's order.", "Spin–orbit coupling is left out, which can move the gradients at and beside Pt. In our tests it moved some heavy elements' by next to nothing, and Bi's in Bi₂Se₃ by over half.", "The gradients are those of the magnetic state, whose order, uneven filling of the orbitals or slight distortion can give a site a gradient or an asymmetry that the structure's symmetry forbids. Where it makes a site's atoms differ, the largest is given. An NQR line leaves out the hyperfine field of that order, which would split it.", "The remaining notes are on the crystal's structure and ground state.", "r²SCAN can give a metal moments that are too large, or that the real one lacks, and can choose the wrong order."], "caution": "Some of these results are doubtful; see the notes after them.", "values": {"sites": {"Mn": {"Vzz_1e21_V_per_m2": -0.15, "asymmetry": 0.0, "isotope": "55Mn", "quadrupole_coupling_size_MHz": 1.19, "highest_NQR_line_MHz": 0.356}, "Pt1": {"Vzz_1e21_V_per_m2": -2.86, "asymmetry": 0.0, "Vzz_axis": "along c"}, "Pt2": {"Vzz_1e21_V_per_m2": -2.95, "asymmetry": 0.84, "Vzz_axis": "at right angles to c"}, "Pt3": {"Vzz_1e21_V_per_m2": -4.05, "asymmetry": 0.0, "Vzz_axis": "along c"}, "Pt4": {"Vzz_1e21_V_per_m2": -3.87, "asymmetry": 0.34, "Vzz_axis": "at right angles to c"}, "Cu": {"Vzz_1e21_V_per_m2": 0.42, "asymmetry": 0.0, "isotope": "63Cu", "quadrupole_coupling_size_MHz": 2.23, "highest_NQR_line_MHz": 1.12}}}, "structure": {"cell": {"a": 3.898, "c": 11.668}, "sites": [["Mn", "2g", 0, 0, 0.331], ["Pt", "1c", 0.5, 0.5, 0], ["Pt", "2e", 0, 0.5, 0.5], ["Pt", "2h", 0.5, 0.5, 0.3323], ["Pt", "4i", 0, 0.5, 0.1645], ["Cu", "1a", 0, 0, 0]], "relaxed_in": "r²SCAN", "starting_structure": "a calculated one from the Alexandria database"}, "ground_state": {"method": "r²SCAN", "program": "dft", "energy_above_hull_meV_per_atom": 3, "magnetic_order": "antiferromagnetic"}, "notes_on_the_results": {"notes": ["By Löwdin's projections in the DFT code, Pt2's d orbitals hold 9.01 electrons, and dxy + dx²−y² − (dxz + dyz)/2 − dz² is +0.10, with z along the axis of Vzz; Pt3's d orbitals hold 9.02 electrons, and dxy + dx²−y² − (dxz + dyz)/2 − dz² is +0.09, with z along the axis of Vzz; Pt4's d orbitals hold 9.01 electrons, and dxy + dx²−y² − (dxz + dyz)/2 − dz² is +0.09, with z along the axis of Vzz. These counts move charge from anions to cations, so they compare only between sites with like neighbours, and to about 0.03 electron. A positive imbalance makes Vzz more positive, but uneven p orbitals, which aren't counted, often outweigh it.", "The gradient at Pt1, Pt2, Pt3 and Pt4 is what is left of large parts that cancel.", "At Mn and Cu, a coarser mesh of k-points may change the gradient by up to a quarter, or by 0.04 × 10²¹ V/m² where it is small.", "We haven't compared a gradient at Pt1, Pt2, Pt3 and Pt4 with measurement, so the known error doesn't cover it.", "Where the asymmetry is near 1, Vzz's sign and axis say little."]}, "run_times": {"this_property": ["r²SCAN single point with electric field gradients, 3 runs (24 atoms, 512 k-points, spin-polarised): 2.9 to 4.6 min each on 16 vCPUs (Intel Xeon), summing to 11 min.", "r²SCAN search for the lowest filling of the orbitals with electric field gradients (24 atoms, 512 k-points, spin-polarised): 2.7 min on 16 vCPUs (Intel Xeon).", "r²SCAN single point with electric field gradients on a coarser k-mesh as a check (24 atoms, 324 k-points, spin-polarised): 2.8 min on 16 vCPUs (Intel Xeon).", "r²SCAN single point (24 atoms, 324 k-points, spin-polarised): 2.3 min on 16 vCPUs (AMD EPYC).", "Together these used 5.1 vCPU-hours."]}}